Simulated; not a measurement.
{"formula": "HgAl2Po4", "space_group": "I-4", "property": "band gap", "method": {"name": "HSE06, without phonons or spin–orbit coupling, but for the values that name the coupling", "program": "dft", "known_error": "We have no test against measurement on compounds of Po or At, and in our tests on 56 of Tl, Pb or Bi, HSE06 without spin–orbit coupling missed the measured gap by 0.5 eV on average, and was usually too wide."}, "notes": ["The change that spin–orbit coupling makes to the gap is from HSE06 made self-consistent with it.", "In our tests on 16 gaps under 4 eV, HSE06 with the coupling was 0.2 eV narrower than measured on average, and it can be 1 eV narrower in an ionic crystal.", "The remaining notes are on the crystal's structure and ground state.", "Nearly all the compounds of Po from which the hull is built are copies of like elements' compounds, so a missing competing phase is likelier than usual."], "caution": "Some of these results are doubtful; see the notes after them.", "values": {"band_gap_eV": 0.87, "gap_type": "direct", "valence_top_at": "Γ", "conduction_bottom_at": "Γ", "least_direct_gap_eV": 0.87, "band_gap_with_spin_orbit_eV": 0.0}, "structure": {"cell": {"a": 6.339, "c": 12.167}, "sites": [["Hg", "2a", 0, 0, 0], ["Al", "2b", 0, 0, 0.5], ["Al", "2c", 0, 0.5, 0.25], ["Po", "8g", 0.2193, 0.254, 0.6409]], "relaxed_in": "r²SCAN+rVV10", "starting_structure": "a guess, made by putting other elements into another crystal's structure, with its cell estimated from like compounds, by learned potentials and a fit to DFT's volumes"}, "ground_state": {"method": "r²SCAN+rVV10", "program": "dft", "energy_above_hull_meV_per_atom": 0, "band_gap_eV": 0.63, "band_gap_with_spin_orbit_eV": 0.0, "magnetic_order": "none"}, "notes_on_the_results": {"notes": ["With the coupling, any gap is under 0.05 eV."]}, "run_times": {"this_property": ["HSE06 single point with band energies, 2 runs (7 atoms): 27 s (32 k-points, bands at 1 k-point) and 44 s (75 k-points, bands at 2 k-points) on 16 vCPUs (Intel Xeon).", "HSE06 single point (7 atoms, 4×4×4 k-mesh): 25 s on 16 vCPUs (Intel Xeon).", "HSE06+SOC single point with band energies, 3 runs (7 atoms, 4×4×4 k-mesh): from 5.3 min (bands at 1 k-point) to 20 min (bands at 14 k-points) on 32 vCPUs (Intel Xeon), summing to 45 min.", "Together these used 24 vCPU-hours."]}}